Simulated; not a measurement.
{"formula": "Cs3KZn2Sn2", "space_group": "Pm", "property": "effective masses", "method": {"name": "r²SCAN without spin–orbit coupling or phonons, as the bare bands' conductivity masses, averaged over each edge's carriers at 300 K", "program": "The DFT code and BoltzTraP2 26.3.1", "known_error": "In our tests against HSE06 with spin–orbit coupling, r²SCAN's mean masses were 8% off for the electrons of 12 semiconductors and 13% off for the holes of nine, which were mostly too light."}, "notes": ["A carrier's mass is the harmonic mean over directions.", "The distance to the next band is the least at one k-point, among the states within 0.1 eV of the edge.", "Coordinates of k are in the reciprocal axes of the conventional cell."], "caution": "The crystal's structure or ground state is in some doubt; see the notes after the results.", "structure": {"cell": {"a": 6.822, "b": 6.858, "c": 7.658, "beta": 110.48}, "sites": [["Cs", "1a", 0, 0, 0], ["Cs", "1a", 0.354, 0, 0.6863], ["Cs", "1b", 0.0868, 0.5, 0.3346], ["K", "1b", 0.7512, 0.5, 0.6559], ["Zn", "2c", 0.5415, 0.2484, 0.1754], ["Sn", "1a", 0.7541, 0, 0.4198], ["Sn", "1b", 0.3539, 0.5, 0.9205]], "relaxed_in": "r²SCAN", "starting_structure": "a calculated one from the Open Quantum Materials Database"}, "values": {"electron_mass_mₑ": 1.1, "electron_masses_by_direction_mₑ": {"at 10° from a": 0.8, "along b": 0.81, "at 10° from the normal to the ab plane": 2.7}, "electron_density_of_states_mass_mₑ": 1.8, "effective_density_of_conduction_states_at_300_K_per_cm3": 6e+19, "conduction_bottom_at": "zone-boundary point k = (0, 0, 0.5)", "distance_to_the_next_conduction_band_eV": 0.45, "hole_mass_mₑ": 1.9, "hole_masses_by_direction_mₑ": {"along a": 1.2, "along b": 1.6, "normal to the ab plane": 5.6}, "hole_density_of_states_mass_mₑ": 2.8, "effective_density_of_valence_states_at_300_K_per_cm3": 1.1e+20, "valence_top_at": "Γ", "distance_to_the_next_valence_band_eV": 0.54}, "ground_state": {"method": "r²SCAN", "program": "dft", "energy_above_hull_meV_per_atom": 9, "magnetic_order": "none"}, "notes_on_the_results": {"notes": ["The conduction band comes within 0.02 eV of its bottom at Γ too.", "The remaining notes are on the crystal's structure and ground state.", "The crystal's relaxation moved far from the starting structure.", "At its size, the gap in r²SCAN is typically 20 to 40% too narrow, by our tests, and can be under half the real one."]}, "run_times": {"this_property": ["r²SCAN single point with band energies (8 atoms, 72 k-points, bands at 53 k-points): 44 s on 4 vCPUs (Intel Xeon).", "r²SCAN single point with band energies, 4 runs (8 atoms, 72 k-points): from 14 s (bands at 255 k-points) to 40 s (bands at 272 k-points) on 16 vCPUs, summing to 1.8 min.", "BoltzTraP2, band interpolation and Boltzmann transport (8 atoms, 6 bands, 556 irreducible k-points): 6 s on 4 vCPUs (AMD EPYC).", "Together these used 32 vCPU-minutes."]}}